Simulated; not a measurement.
{"formula": "NaAcOSe", "space_group": "P4/nmm", "property": "refractive index and optical absorption", "method": {"name": "r²SCAN by independent particles, moved to HSE06's gap, without excitons, local fields, phonons or spin–orbit coupling", "program": "dft", "known_error": "In our tests on 54 crystals with direct gaps over 1.2 eV, it missed the refractive index measured below the gap by 3% on average, while Abbe numbers were about a quarter too high, and absorption near the edge was often only half the measured."}, "notes": ["The onsets share the error of HSE06's gap. In our tests on 150 semiconductors to which it gave 1 to 4 eV, HSE06 missed the measured gap by 0.3 eV on average, and was up to about 1 eV too narrow in ionic ones.", "The remaining notes are on the crystal's structure and ground state.", "The gap in r²SCAN is typically 20 to 30% too narrow, by our tests.", "With spin–orbit coupling a gap in r²SCAN is usually too narrow, so it needn't be nearer the real one than the gap without."], "caution": "Some of these results are doubtful; see the notes after them.", "values": {"refractive_index_at_long_wavelengths": 2.16, "electronic_permittivity": 4.65, "refractive_index_at_589_nm": 2.25, "refractive_index_at_589_nm_by_polarisation": {"across c": 2.27, "along c": 2.2}, "birefringence_at_long_wavelengths": 0.055, "birefringence_at_589_nm": 0.069, "abbe_number": 16, "onset_of_direct_absorption_at_1_per_μm_eV": 3.48, "onset_above_band_gap_eV": 0.03, "onset_of_direct_absorption_at_10_per_μm_eV": 4.04, "direct_absorption_at_589_nm_per_μm": 0, "efficiency_of_an_ideal_solar_cell_0.5_μm_thick_by_direct_absorption_percent": 1.3}, "structure": {"origin_choice": 2, "cell": {"a": 4.296, "c": 9.886}, "sites": [["Na", "2a", 0.75, 0.25, 0], ["Ac", "2c", 0.25, 0.25, 0.374], ["O", "2b", 0.75, 0.25, 0.5], ["Se", "2c", 0.25, 0.25, 0.8103]], "relaxed_in": "r²SCAN", "starting_structure": "a calculated one from the Alexandria database"}, "ground_state": {"method": "r²SCAN", "program": "dft", "energy_above_hull_meV_per_atom": 16, "magnetic_order": "none"}, "notes_on_the_results": {"notes": ["Every transition is moved up by 0.30 eV, which makes the least direct gap 3.45 eV, as in HSE06. That is also its band gap.", "The transition across r²SCAN's least direct gap, at Γ, is allowed: its Kane energy 2|p|²/m is 6.66 eV, as a mean over polarisations (10 across c and 0.00 along c). That is summed over the 2 transitions within about 0.03 eV of the lowest.", "Some polarisation reaches 1 per μm at 3.47 eV, and at 3.72 eV all of them do, a spread of 0.25 eV. By axis, it is first reached at 3.47 eV across c and 3.72 eV along c.", "Up to 10 eV, the mean ε₂, smoothed by 0.1 eV, has peaks of 6.9 at 5.0 eV and 6.9 at 7.6 eV.", "Spin–orbit coupling, which is left out, narrows the least direct gap by 0.18 eV, and may move the onsets by as much."]}, "run_times": {"this_property": ["HSE06 single point with band energies (8 atoms, 36 k-points, bands at 3 k-points): 25 s on 16 vCPUs (Intel Xeon).", "r²SCAN single point with independent-particle optics, 2 runs (8 atoms, 100 k-points): 24 s (1 k-point for the optics, 40 empty bands) and 4.1 min (59 empty bands, k·p interpolation between the k-points) on 4 vCPUs (Intel Xeon).", "Together these used 25 vCPU-minutes."]}}